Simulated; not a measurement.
{"formula": "LaCo4Ge6", "space_group": "I-42m", "property": "plasma frequency and Fermi velocity", "method": {"name": "r²SCAN", "program": "The DFT code and BoltzTraP2 26.3.1", "known_error": "In our tests on 28 metals, its plasma frequencies missed the measured ones by 13% in the median and were mostly too high, most of all in the magnets Fe and FeSn, at 1.7 and 2.6 times the measured."}, "notes": ["BoltzTraP2 interpolated the bands from 126 irreducible k-points. The sums over the Fermi surface are at 300 K, without spin–orbit coupling. The plasma frequency is Drude's, unscreened. All electrons are taken to have one mean free path λ, which isn't calculated. Correlations that make electrons heavier are left out.", "The remaining notes are on the crystal's structure and ground state.", "r²SCAN puts the magnetic metals Cr, Fe and Co too low in energy beside many of their compounds, so one that has been made can seem unstable, most of all where that element is among its competing phases."], "values": {"plasma_frequency_eV": 2.48, "rms_fermi_velocity_1e5_m_per_s": 2.93, "resistivity_times_mean_free_path_1e-16_ohm_m2": 25.5, "lowest_plasma_frequency_eV": 1.26, "highest_plasma_frequency_eV": 2.91, "resistivity_times_mean_free_path_along_best_axis_1e-16_ohm_m2": 19.0, "resistivity_times_mean_free_path_along_worst_axis_1e-16_ohm_m2": 80.1}, "structure": {"cell": {"a": 6.342, "c": 8.51}, "sites": [["La", "2a", 0, 0, 0], ["Co", "8i", 0.1689, 0.1689, 0.4094], ["Ge", "4c", 0, 0.5, 0], ["Ge", "8i", 0.1824, 0.1824, 0.6914]], "relaxed_in": "r²SCAN", "starting_structure": "a calculated one from the Alexandria database"}, "ground_state": {"method": "r²SCAN", "program": "dft", "energy_above_hull_meV_per_atom": 56, "magnetic_order": "none"}, "notes_on_the_results": {"notes": ["The plasma frequency is 2.91 eV in the ab plane and 1.26 along c, with a root mean square of 2.48. On their own k-mesh, these sums have 0.43 states per eV and atom at the Fermi level.", "The resistivity times λ is 19.0 × 10⁻¹⁶ Ω m² in the ab plane and 80.1 along c, with a harmonic mean of 25.5."]}, "run_times": {"this_property": ["r²SCAN single point with band energies (11 atoms, 7×7×7 k-mesh, bands at 50 k-points): 24 s on 4 vCPUs (AMD EPYC).", "r²SCAN single point with band energies, 2 runs (11 atoms, 7×7×7 k-mesh): 11 s (bands at 126 k-points) and 32 s (bands at 320 k-points) on 16 vCPUs (AMD EPYC).", "BoltzTraP2, band interpolation and Boltzmann transport, 2 runs (11 atoms, 4 bands): 4 s (50 irreducible k-points) and 4 s (126 irreducible k-points) on 4 vCPUs (AMD EPYC).", "Together these used 14 vCPU-minutes."]}}